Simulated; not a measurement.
{"formula": "KCaH3", "space_group": "Pnma", "property": "orbital make-up of the electronic states", "method": {"name": "r²SCAN, with Löwdin's projections of the states", "program": "our DFT code", "known_error": "In our tests on 61 crystals, our DFT code and VASP agreed within 0.05 eV on a centre and 1 point on a share nine times in ten, but another choice of orbitals often changes a share by 10 to 60% of itself, and typically moves a centre by 0.1 eV, or by 0.3 for an early metal's d and 0.7 for a metal's p."}, "notes": ["Our DFT code projects the states on free atoms' orbitals, made orthogonal by Löwdin's method, and our own script averages over energy, so counts and shares are approximate.", "A shell's centre is the mean energy of the middle 80% of its filled states, over all its element's atoms, and its marks are the means around their 10% and 90% points. Its count includes its share of the bonds, so a formally empty shell has one too.", "Energies are from the valence-band top, and states are counted down to −12 eV, or −17 for K 3p. A shell may have gaps between its marks, so its centre is a mean and needn't be a level. Weight in a distant band can pull a mark far out, and the centre too.", "The shares of the highest filled and the lowest empty state are means over any states that are degenerate with them. Those within 0.3 eV can differ, since a flatter band nearby can outweigh that state.", "The rest of the states lies in shells that aren't named, such as most elements' outer s, or in no orbital, as between the atoms. Most metals' empty p shells aren't projected on, so their neighbours' counts and shares take in part of that weight.", "The empty d shell of Ca is projected on for the shares, and not for the counts.", "The d shell of Ca is wide enough to take in part of the neighbours' states, so its weight in the filled states can be too high.", "The remaining notes are on the crystal's structure and ground state.", "The gap in r²SCAN is typically 20 to 30% too narrow, by our tests."], "structure": {"cell": {"a": 6.282, "b": 8.884, "c": 6.283}, "sites": [["K", "4c", 0.0151, 0.25, 0.4969], ["Ca", "4a", 0, 0, 0], ["H", "4c", 0.4883, 0.25, 0.5548], ["H", "8d", 0.2231, 0.5287, 0.723]], "relaxed_in": "r²SCAN", "starting_structure": "a calculated one from the Materials Project"}, "values": {"filled_shells": {"K 3p": {"electrons_per_atom": 6.0, "centre_eV": -12.41, "lower_mark_eV": -12.5, "upper_mark_eV": -12.4}, "H 1s": {"electrons_per_atom": 1.6, "centre_eV": -0.36, "lower_mark_eV": -1.5, "upper_mark_eV": 0.0}}, "shares_within_0.3_eV_of_the_valence_band_top_percent": {"H 1s": 78, "Ca 3d": 17, "the rest": 5}, "shares_within_0.3_eV_of_the_conduction_band_bottom_percent": {"Ca 3d": 73, "H 1s": 2, "the rest": 26}, "shares_of_the_highest_filled_state_percent": {"H 1s": 95, "the rest": 5}, "shares_of_the_lowest_empty_state_percent": {"Ca 3d": 72, "the rest": 28}}, "ground_state": {"method": "r²SCAN", "program": "our DFT code", "energy_above_hull_meV_per_atom": 34, "magnetic_order": "none"}, "notes_on_the_results": {"notes": ["The highest energy at which K 3p holds most of the states is −12.36 eV, and the next band begins 9.60 eV above that."]}, "run_times": {"this_property": ["Our DFT code, r²SCAN single point with density of states, 2 runs (20 atoms, 48 k-points, 567-point k-mesh for the density of states): 14 to 19 s each on 16 vCPUs (Intel Xeon).", "Of these, the runs added for the analysis of the shells (methods run: r²SCAN) used 3.7 vCPU-minutes.", "Of these, the runs added for the analysis of the band edges (methods run: r²SCAN) used 5.1 vCPU-minutes.", "A calculation may also rest on runs that weren't added for it."]}}